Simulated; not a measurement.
{"formula": "Cs2Rb2P2O7", "space_group": "C2/m", "property": "effective masses", "method": {"name": "r²SCAN without spin–orbit coupling or phonons, as the bare bands' conductivity masses, averaged over each edge's carriers at 300 K", "program": "The DFT code and BoltzTraP2 26.3.1", "known_error": "We have no test on bands as narrow as its holes', whose masses depend strongly on the functional, and whose real carriers often hop as small polarons, while in our tests the electrons' masses of 12 semiconductors were 8% off HSE06's."}, "notes": ["A carrier's mass is the harmonic mean over directions.", "The distance to the next band is the least at one k-point, among the states within 0.1 eV of the edge.", "Values are capped at 50 mₑ. A heavier mass is only rough, and the interpolation's noise can make it far too light.", "Coordinates of k are in the reciprocal axes of the conventional cell.", "The remaining notes are on the crystal's structure and ground state.", "The gap in r²SCAN is typically 20 to 30% too narrow, by our tests."], "caution": "The crystal's structure or ground state is in some doubt; see the notes after the results.", "structure": {"cell": {"a": 10.404, "b": 6.699, "c": 7.393, "beta": 105.57}, "sites": [["Cs", "2a", 0, 0, 0], ["Cs", "2c", 0, 0, 0.5], ["Rb", "4i", 0.3282, 0, 0.2992], ["P", "4i", 0.3753, 0, 0.8085], ["O", "2b", 0, 0.5, 0], ["O", "4i", 0.249, 0, 0.8732], ["O", "8j", 0.1057, 0.3123, 0.2986]], "relaxed_in": "r²SCAN", "starting_structure": "a calculated one from the Open Quantum Materials Database"}, "values": {"electron_mass_mₑ": 0.45, "electron_masses_by_direction_mₑ": {"at 20° from the normal to the bc plane": 0.41, "along b": 0.44, "at 20° from c": 0.53}, "electron_density_of_states_mass_mₑ": 0.45, "effective_density_of_conduction_states_at_300_K_per_cm3": 7.6e+18, "conduction_bottom_at": "Γ", "distance_to_the_next_conduction_band_eV": 0.87, "hole_mass_mₑ": 7.3, "hole_masses_by_direction_mₑ": {"along b": 4.7, "at 4° from a": 5.5, "at 4° from the normal to the ab plane": "over 50"}, "hole_density_of_states_mass_mₑ": 8.6, "effective_density_of_valence_states_at_300_K_per_cm3": 6.3e+20, "valence_top_at": "zone-boundary point k = (0, 0, 0.5)", "distance_to_the_next_valence_band_eV": 0.02}, "ground_state": {"method": "r²SCAN", "program": "dft", "energy_above_hull_meV_per_atom": 20, "magnetic_order": "none"}, "notes_on_the_results": {"notes": ["The valence band comes within 0.02 eV of its top at Γ too.", "Holes, whose edge lies at the zone-boundary point k = (0, 0, 0.5): 4.66 mₑ along b, 5.53 at 4° from a and over 57 at 4° from the normal to the ab plane, with a harmonic mean of 7.27. Their band comes within 0.02 eV of that edge at Γ, where the gap counts as direct. Their density-of-states mass, with all bands and valleys, is 8.61 mₑ. At the edge's own wavevector, the next band lies 0.19 eV lower. Among the states within 0.1 eV of the edge, that vertical distance falls to about 0.02 eV.", "The remaining notes are on the crystal's structure and ground state.", "Another structure of this formula, one from OQMD in space group C2/m too but with its atoms arranged differently, lies 19 meV per atom below the crystal."]}, "run_times": {"this_property": ["r²SCAN single point with band energies, 5 runs (13 atoms, 36 k-points): from 7 s (bands at 69 k-points) to 59 s (bands at 320 k-points) on 16 vCPUs (Intel Xeon), summing to 1.7 min.", "BoltzTraP2, band interpolation and Boltzmann transport (13 atoms, 5 bands, 346 irreducible k-points): 7 s on 4 vCPUs (AMD EPYC).", "Together these used 28 vCPU-minutes."]}}